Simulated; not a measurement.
{"material": "amorphous SiO₂/largely crystalline HfO₂ with an oxide layer of 75% Y and 25% Sc", "family": "dipole layers between amorphous silica and largely crystalline hafnia", "design": {"dopant": "Y", "codopant": "Sc", "share": 25}, "added_cations_1e14_per_cm2": {"Sc": 1.81, "Y": 5.44}, "method": "Learned potentials made this structure. NEP89 quenched the two films, and PET-MAD relaxed them, and then, with every mass set to 25 u, melted the middle of the stack at 5000 K, held it at 3200 K for 4.5 ps, cooled it to 1400 K in 9 ps and then to 100 K, and relaxed it. r²SCAN at 500 eV (PAW, Γ point, dipole correction) then relaxed it for up to 12 steps, towards 0.12 eV/Å. Atoms tagged 0 stayed where the potentials put them, and those tagged 2 moved as one body. The undoped stacks' and crystalline oxides' values were calculated beforehand in the DFT code, with the same PAW files. A threshold shift is the vacuum step of a blank, which is the same stack with a layer of HfO₂, less this stack's.", "check_against_measurements": "This method missed its check: for six elements, differences between mean shifts were 0.32 V off, where 0.25 was allowed and predicting no change gives 0.44. That supports a large change's direction, and not its size. The other quantities are unchecked. Measured with Sc alone, in other stacks: −0.05 V for a whole film of its oxide, with fixed charge taken out (Adachi et al., ECS Transactions 11(4), 157, 2007). Measured with Y alone, in other stacks: −0.14 V for 0.1 nm of its oxide, and −0.22 V for 0.7 nm (Zheng et al., IEEE Transactions on Electron Devices, 2022).", "limits": "There is no silicon channel, gate metal or fixed charge, and the layer was put at the interface by hand. The potentials have no explicit long-range electrostatics. PET-MAD's energies favour large dipoles more than r²SCAN's do, so it probably exaggerates differences between layers. The slab's free faces can set its gap. The melt's height is fixed by an assumed volume for each oxide, which the added thickness mostly repeats.", "note": "This is one small glass. Its step scatters from glass to glass by 0.6 to 1.2 V, depending on the layer, so only the mean of many is a prediction. A state's shares are as the DFT code divides it among the atoms, and another division would give other shares.", "zero_of_the_shifts": "The blank only adds HfO₂ to HfO₂, which should shift nothing, yet its vacuum step lies 0.26 ± 0.05 V from that of the stack with no layer, for an unknown cause. So the zero of these shifts is unsure by about that much, and those from the blank were mostly more negative than the measured ones.", "threshold_shift_of_all_cells_V": {"mean": -0.371, "standard_error": 0.071, "cells": 128, "mean_from_the_stack_with_no_layer": -0.106}, "r2SCAN": {"vacuum_step_hafnia_less_silica_eV": -0.345, "slab_gap_eV": 3.828, "highest_filled_state_shares": {"O": 0.95, "Si": 0.0, "Hf": 0.05, "Y": 0.0, "Sc": 0.0}, "lowest_empty_state_shares": {"O": 0.47, "Si": 0.0, "Hf": 0.52, "Y": 0.01, "Sc": 0.0}, "threshold_shift_V": -0.662, "largest_force_left_eV_per_angstrom": 0.045, "dopants": {"Sc": {"effective_coordination_number": 4.54, "oxygen_bond_angstrom": 2.052, "share_of_its_oxygens_on_Si": 0.1, "share_of_its_oxygens_on_Hf": 0.8}, "Y": {"effective_coordination_number": 5.42, "oxygen_bond_angstrom": 2.257, "share_of_its_oxygens_on_Si": 0.33, "share_of_its_oxygens_on_Hf": 0.74}}, "Si_O_Si_bridges": 43, "oxygens_on_one_Si": 10, "O_O_bonds": 0}, "structure_from_the_learned_potentials": {"cell_angstrom": [10.5, 10.5, 29.0], "elements": "O Si O Si O O O O O O Si O Si O O O O Si O Si O O O Si O O Si O O O O Si Si Si O O Si O Si O O O O O O O Si Si Si O Si O Si Si O Si O O O O Si O Si Si O O O O O O Si O O Hf O O Hf Hf Hf Hf O Hf O O Hf O Hf Hf Hf Hf O Hf O O O Hf O O Hf Hf O O O O O O O O O O O Hf Hf O O O O O Hf O Hf Hf O Hf Hf O O O Hf O O O O O O O Hf O O O O O O O O Y O O Y O O O O Y O O Sc Y Y Sc O Y O O", "tags": "01110011101001001010010001100110000011100011000111010000011110111111101121121222211212222111122112211222212212121121222121121112222112111112121111111111111111111111", "positions_angstrom": [[3.092, 1.121, 7.55], [2.635, 0.186, 13.234], [5.317, 5.77, 9.884], [5.97, 8.918, 10.705], [2.183, 6.984, 5.758], [3.866, 6.94, 7.799], [1.736, 2.158, 9.644], [10.362, 7.513, 10.514], [2.003, 1.393, 12.31], [9.058, 6.115, 8.468], [3.357, 10.007, 10.528], [5.565, 9.463, 7.391], [1.804, 0.98, 8.515], [0.17, 5.206, 10.226], [3.583, 2.873, 5.736], [0.832, 9.074, 6.397], [9.213, 1.532, 10.14], [8.568, 6.41, 6.957], [2.147, 10.149, 9.458], [7.041, 9.083, 7.953], [3.903, 4.361, 8.033], [3.874, 0.603, 14.209], [1.005, 6.893, 8.07], [4.42, 4.039, 6.518], [9.868, 6.897, 6.068], [6.189, 7.608, 11.66], [5.686, 1.266, 11.09], [9.535, 0.22, 5.389], [8.294, 2.97, 8.018], [0.369, 3.157, 11.611], [4.462, 8.88, 10.115], [8.001, 0.454, 5.922], [0.483, 0.132, 6.124], [3.167, 1.306, 5.944], [6.786, 10.088, 5.184], [8.024, 4.979, 6.335], [2.76, 5.414, 11.524], [6.608, 5.301, 12.458], [2.815, 6.802, 16.456], [7.524, 7.674, 7.199], [7.779, 2.079, 5.743], [0.487, 0.898, 7.57], [7.065, 8.852, 9.528], [1.819, 5.577, 16.855], [7.997, 10.326, 7.451], [5.934, 3.531, 6.725], [3.774, 6.914, 6.155], [7.975, 2.448, 9.512], [1.821, 2.585, 11.215], [2.952, 9.594, 12.062], [7.532, 3.424, 6.667], [4.11, 5.976, 12.206], [3.947, 5.738, 8.906], [5.308, 9.598, 5.794], [4.627, 8.132, 5.443], [0.841, 7.464, 6.546], [4.285, 0.281, 5.377], [6.528, 1.755, 9.751], [4.166, 0.94, 10.575], [1.441, 10.254, 14.271], [9.391, 2.65, 11.355], [4.343, 5.45, 5.69], [10.438, 6.473, 9.221], [5.563, 6.036, 11.495], [8.218, 3.61, 10.692], [1.504, 6.065, 12.291], [2.848, 3.79, 11.507], [2.754, 5.891, 9.964], [8.887, 2.137, 12.786], [1.712, 0.873, 5.312], [0.052, 6.205, 11.566], [5.768, 2.256, 12.315], [3.624, 3.091, 21.81], [8.284, 5.066, 16.631], [10.185, 3.106, 18.265], [8.824, 8.337, 23.764], [1.383, 9.286, 16.264], [10.121, 3.086, 23.392], [2.21, 8.338, 22.291], [4.873, 3.086, 23.394], [6.344, 10.086, 22.002], [5.793, 0.411, 15.334], [2.242, 2.723, 17.619], [8.873, 6.586, 21.806], [10.237, 10.084, 19.794], [8.824, 1.339, 23.764], [10.121, 6.586, 23.392], [10.122, 10.085, 23.393], [7.458, 1.336, 22.289], [2.971, 1.719, 16.012], [4.723, 3.458, 19.045], [8.593, 2.973, 19.646], [7.657, 8.394, 17.743], [8.873, 10.085, 21.807], [3.575, 8.339, 23.768], [1.373, 2.831, 19.469], [6.053, 8.918, 15.294], [3.574, 4.843, 23.768], [2.208, 4.84, 22.292], [5.972, 7.59, 16.844], [7.569, 3.329, 17.871], [0.765, 4.837, 23.814], [3.574, 1.34, 23.767], [8.824, 4.838, 23.765], [1.096, 6.588, 22.003], [9.5, 5.851, 18.133], [8.875, 3.087, 21.806], [6.018, 8.336, 23.812], [4.844, 2.283, 15.998], [6.346, 3.086, 22.003], [0.015, 7.974, 16.697], [4.872, 10.086, 23.393], [3.226, 9.602, 18.9], [8.737, 0.223, 18.675], [6.017, 1.336, 23.815], [9.906, 8.026, 19.702], [1.095, 3.087, 22.005], [1.096, 10.088, 22.004], [7.459, 4.836, 22.289], [7.06, 1.569, 20.144], [2.208, 1.338, 22.293], [8.241, 6.777, 19.436], [7.257, 8.419, 20.205], [7.458, 8.337, 22.289], [6.743, 9.979, 18.953], [1.666, 4.722, 20.032], [9.961, 0.047, 15.983], [3.624, 10.088, 21.809], [4.872, 6.586, 23.392], [6.345, 6.586, 22.002], [3.624, 6.589, 21.808], [7.904, 4.806, 20.184], [3.115, 10.394, 16.849], [0.766, 8.337, 23.816], [4.368, 6.25, 16.476], [2.713, 1.439, 20.155], [4.827, 2.103, 20.275], [2.254, 8.406, 20.181], [1.164, 10.08, 18.392], [0.766, 1.336, 23.816], [10.368, 1.613, 20.233], [6.017, 4.835, 23.814], [9.435, 3.684, 15.755], [5.079, 8.68, 18.226], [2.567, 7.87, 17.724], [7.126, 3.353, 13.515], [6.248, 10.266, 11.556], [1.607, 2.738, 15.073], [1.084, 6.722, 19.049], [8.842, 8.986, 13.984], [6.759, 4.35, 15.446], [6.741, 5.944, 17.892], [6.638, 0.454, 17.124], [5.364, 4.158, 17.15], [2.418, 7.802, 15.266], [7.918, 6.816, 15.561], [8.854, 8.654, 16.092], [9.753, 0.373, 13.859], [7.783, 7.196, 13.399], [0.825, 3.838, 16.481], [7.465, 1.275, 14.764], [8.55, 1.639, 16.768], [9.388, 6.088, 12.626], [4.88, 0.327, 19.357]]}, "structure_after_r2SCAN": {"cell_angstrom": [10.5, 10.5, 29.0], "elements": "O Si O Si O O O O O O Si O Si O O O O Si O Si O O O Si O O Si O O O O Si Si Si O O Si O Si O O O O O O O Si Si Si O Si O Si Si O Si O O O O Si O Si Si O O O O O O Si O O Hf O O Hf Hf Hf Hf O Hf O O Hf O Hf Hf Hf Hf O Hf O O O Hf O O Hf Hf O O O O O O O O O O O Hf Hf O O O O O Hf O Hf Hf O Hf Hf O O O Hf O O O O O O O Hf O O O O O O O O Y O O Y O O O O Y O O Sc Y Y Sc O Y O O", "tags": "01110011101001001010010001100110000011100011000111010000011110111111101121121222211212222111122112211222212212121121222121121112222112111112121111111111111111111111", "positions_angstrom": [[3.092, 1.121, 7.55], [2.234, 0.052, 13.078], [5.328, 5.77, 9.826], [5.927, 8.902, 10.692], [2.183, 6.984, 5.758], [3.866, 6.94, 7.799], [1.677, 2.193, 9.58], [10.34, 7.453, 10.548], [1.791, 1.281, 12.108], [9.058, 6.115, 8.468], [3.282, 9.942, 10.489], [5.565, 9.463, 7.391], [1.804, 0.98, 8.515], [0.223, 5.171, 10.165], [3.583, 2.873, 5.736], [0.832, 9.074, 6.397], [9.112, 1.517, 10.175], [8.568, 6.41, 6.957], [2.096, 10.119, 9.4], [7.041, 9.083, 7.953], [3.903, 4.361, 8.033], [3.396, 0.504, 14.11], [1.005, 6.893, 8.07], [4.42, 4.039, 6.518], [9.868, 6.897, 6.068], [6.145, 7.575, 11.624], [5.592, 1.255, 11.038], [9.535, 0.22, 5.389], [8.294, 2.97, 8.018], [0.265, 3.188, 11.584], [4.419, 8.832, 10.106], [8.001, 0.454, 5.922], [0.483, 0.132, 6.124], [3.167, 1.306, 5.944], [6.786, 10.088, 5.184], [8.024, 4.979, 6.335], [2.76, 5.339, 11.513], [6.609, 5.224, 12.315], [2.148, 6.76, 16.221], [7.524, 7.674, 7.199], [7.779, 2.079, 5.743], [0.487, 0.898, 7.57], [7.042, 8.846, 9.526], [1.134, 5.532, 16.55], [7.997, 10.326, 7.451], [5.934, 3.531, 6.725], [3.774, 6.914, 6.155], [7.912, 2.439, 9.495], [1.692, 2.575, 11.16], [2.747, 9.477, 11.962], [7.532, 3.424, 6.667], [4.12, 5.889, 12.179], [3.947, 5.738, 8.906], [5.308, 9.598, 5.794], [4.627, 8.132, 5.443], [0.841, 7.464, 6.546], [4.285, 0.281, 5.377], [6.451, 1.759, 9.708], [4.086, 0.871, 10.531], [0.944, 10.168, 14.005], [9.28, 2.696, 11.347], [4.343, 5.45, 5.69], [10.439, 6.461, 9.218], [5.545, 6.004, 11.432], [8.165, 3.652, 10.601], [1.522, 6.001, 12.282], [2.78, 3.717, 11.504], [2.763, 5.855, 9.966], [8.717, 2.205, 12.753], [1.712, 0.873, 5.312], [0.078, 6.109, 11.549], [5.616, 2.247, 12.256], [2.82, 3.069, 21.555], [7.653, 5.005, 16.497], [9.481, 3.045, 17.914], [8.021, 8.316, 23.509], [0.747, 9.248, 16.073], [9.318, 3.064, 23.137], [1.406, 8.317, 22.036], [4.07, 3.065, 23.139], [5.541, 10.065, 21.747], [5.305, 0.424, 15.109], [1.576, 2.733, 17.331], [8.07, 6.564, 21.551], [9.576, 10.039, 19.612], [8.02, 1.318, 23.509], [9.317, 6.564, 23.137], [9.319, 10.064, 23.138], [6.655, 1.315, 22.034], [2.398, 1.672, 15.818], [3.999, 3.431, 18.807], [7.866, 2.949, 19.421], [6.965, 8.354, 17.549], [8.07, 10.064, 21.552], [2.772, 8.318, 23.512], [0.641, 2.817, 19.16], [5.528, 8.947, 15.139], [2.771, 4.821, 23.513], [1.405, 4.818, 22.038], [5.294, 7.588, 16.623], [6.896, 3.281, 17.623], [-0.038, 4.815, 23.559], [2.771, 1.318, 23.512], [8.021, 4.816, 23.51], [0.292, 6.567, 21.748], [8.806, 5.805, 18.01], [8.071, 3.065, 21.551], [5.214, 8.314, 23.557], [4.266, 2.245, 15.827], [5.543, 3.064, 21.748], [-0.612, 7.944, 16.617], [4.069, 10.064, 23.138], [2.524, 9.574, 18.702], [8.07, 0.135, 18.459], [5.213, 1.314, 23.56], [9.144, 8.034, 19.498], [0.292, 3.065, 21.75], [0.292, 10.067, 21.749], [6.656, 4.815, 22.034], [6.343, 1.552, 19.887], [1.404, 1.316, 22.038], [7.492, 6.759, 19.248], [6.455, 8.376, 19.969], [6.655, 8.315, 22.034], [6.041, 9.973, 18.735], [0.886, 4.692, 19.758], [9.442, -0.017, 15.794], [2.82, 10.066, 21.554], [4.068, 6.564, 23.137], [5.541, 6.564, 21.747], [2.821, 6.568, 21.553], [7.115, 4.765, 19.943], [2.417, 10.376, 16.687], [-0.037, 8.315, 23.561], [3.704, 6.23, 16.248], [1.96, 1.423, 19.884], [4.058, 2.088, 20.04], [1.45, 8.406, 19.94], [0.471, 10.056, 18.184], [-0.037, 1.314, 23.561], [9.622, 1.629, 19.96], [5.213, 4.814, 23.559], [8.746, 3.693, 15.404], [4.39, 8.676, 17.975], [1.91, 7.818, 17.502], [6.935, 3.338, 13.556], [6.19, 10.267, 11.518], [1.014, 2.599, 14.794], [0.311, 6.73, 18.746], [8.392, 8.905, 13.858], [6.117, 4.397, 15.265], [6.071, 5.933, 17.663], [6.045, 0.456, 16.922], [4.706, 4.164, 16.928], [1.758, 7.775, 15.041], [7.469, 6.756, 15.397], [8.225, 8.63, 15.974], [9.27, 0.29, 13.678], [7.762, 6.978, 13.266], [0.194, 3.777, 16.106], [7.057, 1.215, 14.599], [8.024, 1.555, 16.632], [9.433, 5.896, 12.607], [4.165, 0.312, 19.128]]}, "run_times": ["melt and quench of 2 cells with the learned potential PET-MAD, 64 runs (164 atoms): 2,374 to 6,176 s each on 4 vCPUs (AMD EPYC, Intel Xeon).", "r²SCAN relaxation, 128 runs (164 atoms): 116 to 1,543 s each on 16 vCPUs (AMD EPYC, Intel Xeon).", "HSE06 single point, 4 runs (164 atoms): 417 to 856 s each on 16 vCPUs (AMD EPYC, Intel Xeon)."]}